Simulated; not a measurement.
{"formula": "Sr2Pt4Al3Si", "space_group": "P-4m2", "property": "electric field gradients and quadrupole couplings", "method": {"name": "r²SCAN", "program": "dft", "known_error": "These runs use's own PAW data, which differ from the ground state's."}, "notes": ["The gradients are for atoms at rest. Vzz is the tensor's principal value of largest size. A coupling is the size of eQVzz/h, for the isotope's tabulated quadrupole moment Q (Stone, IAEA, INDC(NDS)-0833, 2021). A site's number counts its element's sites in the structure's order.", "Spin–orbit coupling is left out, which can move the gradients at and beside Pt. In our tests it moved some heavy elements' by next to nothing, and Bi's in Bi₂Se₃ by over half."], "caution": "Some of these results are doubtful; see the notes after them.", "structure": {"cell": {"a": 4.409, "c": 9.954}, "sites": [["Sr", "2g", 0, 0.5, 0.2491], ["Pt", "1a", 0, 0, 0], ["Pt", "1b", 0.5, 0.5, 0], ["Pt", "2g", 0, 0.5, 0.6212], ["Al", "1c", 0.5, 0.5, 0.5], ["Al", "2g", 0, 0.5, 0.8765], ["Si", "1d", 0, 0, 0.5]], "relaxed_in": "r²SCAN", "starting_structure": "a calculated one from the Alexandria database"}, "values": {"sites": {"Sr": {"Vzz_1e21_V_per_m2": 1.33, "asymmetry": 0.46, "isotope": "87Sr", "quadrupole_coupling_size_MHz": 9.82, "highest_NQR_line_MHz": 1.61}, "Pt1": {"Vzz_1e21_V_per_m2": 22.8, "asymmetry": 0.0, "Vzz_axis": "along c"}, "Pt2": {"Vzz_1e21_V_per_m2": 21.9, "asymmetry": 0.0, "Vzz_axis": "along c"}, "Pt3": {"Vzz_1e21_V_per_m2": 12.4, "asymmetry": 0.75, "Vzz_axis": "at right angles to c"}, "Al1": {"Vzz_1e21_V_per_m2": 0.17, "asymmetry": 0.0, "isotope": "27Al", "quadrupole_coupling_size_MHz": 0.618, "highest_NQR_line_MHz": 0.185}, "Al2": {"Vzz_1e21_V_per_m2": -1.2, "asymmetry": 0.03, "isotope": "27Al", "quadrupole_coupling_size_MHz": 4.24, "highest_NQR_line_MHz": 1.27}, "Si": {"Vzz_1e21_V_per_m2": -1.04, "asymmetry": 0.0}}}, "ground_state": {"method": "r²SCAN", "program": "dft", "energy_above_hull_meV_per_atom": 60, "magnetic_order": "none"}, "notes_on_the_results": {"notes": ["By Löwdin's projections in the DFT code, Pt1's d orbitals hold 9.10 electrons, and dxy + dx²−y² − (dxz + dyz)/2 − dz² is −0.09, with z along the axis of Vzz; Pt2's d orbitals hold 9.10 electrons, and dxy + dx²−y² − (dxz + dyz)/2 − dz² is −0.08, with z along the axis of Vzz; Pt3's d orbitals hold 9.03 electrons, and dxy + dx²−y² − (dxz + dyz)/2 − dz² is −0.01, with z along the axis of Vzz. These counts move charge from anions to cations, so they compare only between sites with like neighbours, and to about 0.03 electron. A positive imbalance makes Vzz more positive, but uneven p orbitals, which aren't counted, often outweigh it.", "The gradient at Pt1, Pt2 and Pt3 is what is left of large parts that cancel.", "At Sr, Al1, Al2 and Si, a coarser mesh of k-points may change the gradient by up to a quarter, or by 0.04 × 10²¹ V/m² where it is small.", "We haven't compared a gradient at Pt1, Pt2 and Pt3 with measurement, so the known error doesn't cover it."]}, "run_times": {"this_property": ["r²SCAN single point with electric field gradients (10 atoms, 2,028 k-points): 2.1 min on 4 vCPUs (Intel Xeon).", "r²SCAN single point with electric field gradients on a coarser k-mesh as a check (10 atoms, 968 k-points): 2.7 min on 4 vCPUs (Intel Xeon).", "r²SCAN single point (10 atoms, 486 k-points): 36 s on 4 vCPUs (AMD EPYC).", "Together these used 21 vCPU-minutes."]}}